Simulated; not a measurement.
{"formula": "TlYbSe2", "space_group": "R-3m", "property": "altermagnetism and spin splitting", "method": {"name": "r²SCAN+rVV10", "program": "dft", "known_error": "Its classing of a given order agreed with a second analysis for all 137 antiferromagnets in our tests, so it is as sure as the calculated order and structure."}, "notes": ["These values belong to the calculated collinear order, which may well not be the real one, and another order would have others.", "The values leave out spin–orbit coupling.", "The remaining notes are on the crystal's structure and ground state.", "r²SCAN binds trivalent Yb too weakly, by about 0.6 eV for each Yb atom beyond its usual error, and divalent YbCl₂ by 0.4, in our tests against measurement. It also puts Yb's filled 4f levels too high, which narrows the gap of a compound of divalent Yb or closes it.", "r²SCAN+rVV10 can give a metal moments that are too large, or that the real one lacks, and can choose the wrong order."], "caution": "The crystal's structure or ground state is in some doubt; see the notes after the results.", "values": {"is_altermagnet": false, "largest_spin_moment_within_a_sphere_μB": 0.63}, "structure": {"cell": {"a": 4.147, "c": 22.252}, "sites": [["Tl", "3a", 0, 0, 0], ["Yb", "3b", 0, 0, 0.5], ["Se", "6c", 0, 0, 0.2355]], "relaxed_in": "r²SCAN+rVV10", "starting_structure": "a calculated one from the Materials Project"}, "ground_state": {"method": "r²SCAN+rVV10", "program": "dft", "energy_above_hull_meV_per_atom": 0, "magnetic_order": "antiferromagnetic"}, "notes_on_the_results": {"notes": ["In the calculated order, spins are opposed in 2/3 of the Yb–Yb pairs at 4.15 Å. The real crystal's pattern can be another.", "It isn't an altermagnet, since a translation takes one spin's atoms to the other's, which makes the two spins' bands the same at every k-point. None of the orders that were searched is one.", "The remaining notes are on the crystal's structure and ground state.", "With an open 4f shell on Yb, the crystal may really have a gap: in our tests r²SCAN left none in NaYbS₂, to which HSE06 gave 2.2 eV.", "Spin–orbit coupling takes the ground state's density of states at the Fermi level from 0.66 to 0.83 per eV per atom. So large a change may come from a sharp peak, and is then unreliable."]}}